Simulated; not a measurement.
{"material": "amorphous Al₇₂Si₂₈ oxynitride with 40% N", "family": "silicate glasses and oxynitrides", "design": {"base": "Al", "second": "Si", "second_percent": 28, "third": null, "third_percent": 0, "fourth": null, "fourth_percent": 0, "nitrogen": 40}, "nominal_atomic_percent": {"Al": 30.42, "N": 23.1, "O": 34.65, "Si": 11.83}, "method": "One cell of this glass, which learned potentials quenched from the melt and DFT then relaxed. One cell's values scatter about the glass's. Springs kept the hot anions from pairing. So fast a quench leaves more disorder than a real glass has, and the composition may really crystallise or unmix. VASP then calculated the cells in r²SCAN+rVV10 at one k-point, without spin. A learned potential proposes how the ions follow a strain or a field, and directions in which it slides are pinned. That can leave one cell's modulus a fifth too high. The moduli are Voigt's averages, an upper bound. Neighbours are counted within 1.32 times the cation's usual distance to its three nearest anions, and their means are over the cations. The mean bond length averages each kind of bond's median. The formation energy is from the elements' crystals and molecules, with no correction. The electrons' responses are plain r²SCAN's. The spectrum is of independent electrons on a finer mesh, with the empty bands raised by HSE06's shift. Tauc's line is fitted where α is 30,000 to 200,000 per cm, and no gap is given where it ends well below the cells' lowest transitions. The index is at 633 nm, from ε∞ in a finite field, with that spectrum's dispersion.", "check_against_measurements": {"summary": "Against measurements on dense films and bulk glasses of oxides and oxynitrides, this method's mean error, and its root-mean-square error in a change, were: density 1% low and 5% (45 cases); Young's modulus 18% low and 21% (29 cases); index 1% high and 3% (34 cases); dielectric constant κ 3% low and 37% (76 cases); Tauc gap 13% low and 23% (31 cases, and 1 with no value). Over amorphous materials of all sorts, they were 1% high and 2% for 50 bond lengths, and 1% high and 13% for 53 coordination numbers. No formation energy or thermal conductivity was compared.", "properties": {"density": {"bar": "met", "least_change_taken_as_resolved": "12%"}, "Young's modulus": {"bar": "missed, with an error in a change of 21% (23% among films), against a bar of 11% and 64% for predicting no change", "least_change_taken_as_resolved": "26%"}, "refractive index": {"bar": "missed, with an error in a change of 4.1% among films, against a bar of 3.5% and 19% for predicting no change", "least_change_taken_as_resolved": "7%"}, "dielectric constant κ": {"bar": "missed, with an error in a change of 37% (45% among films), against a bar of 15% and 90% for predicting no change", "least_change_taken_as_resolved": "45%"}, "Tauc gap": {"bar": "missed, with an error in a change of 23%, against a bar of 9% and 39% for predicting no change", "least_change_taken_as_resolved": "26%"}, "mean bond length": {"bar": "missed, with an error in a change of 2.7% among films, against a bar of 2% and 22% for predicting no change", "least_change_taken_as_resolved": "4%"}, "mean coordination number": {"bar": "missed, with an error in a change of 13% (15% among films), against a bar of 10% and 69% for predicting no change", "least_change_taken_as_resolved": "17%"}}}, "atoms_in_the_cell": {"Al": 32, "N": 24, "O": 36, "Si": 12}, "density_g_per_cm3": 3.114, "youngs_modulus_gpa": 194.883, "mean_coordination": 4.364, "mean_bond_length_angstrom": 1.812, "formation_energy_ev_per_atom": -2.362, "static_dielectric_constant": 8.985, "refractive_index": 1.831, "tauc_gap_ev": 4.842, "bulk_modulus_gpa": 142.875, "shear_modulus_gpa": 76.565, "electronic_dielectric_constant": 3.278, "hse06_gap_between_levels_at_gamma_ev": 4.245, "failures": [], "structure_from_the_learned_potential": {"cubic_cell_side_angstrom": 10.411, "positions_angstrom": {"Al": [[3.634, 0.698, 7.415], [5.119, 9.72, 5.202], [8.61, 5.452, 0.136], [2.876, 5.426, 7.579], [7.698, 5.451, 3.048], [5.362, 7.05, 6.766], [9.31, 7.858, 9.376], [4.699, 4.697, 5.555], [9.462, 2.126, 7.084], [1.275, 1.295, 5.251], [7.079, 8.67, 0.324], [5.834, 0.706, 2.219], [7.725, 0.892, 10.002], [2.82, 10.267, 2.68], [7.165, 2.744, 4.411], [2.465, 5.297, 0.506], [0.625, 9.758, 7.592], [8.935, 0.337, 5.256], [4.442, 1.382, 10.206], [6.22, 1.816, 6.626], [3.828, 7.414, 3.739], [7.845, 7.892, 5.365], [0.258, 9.162, 4.06], [7.935, 5.142, 5.992], [0.141, 7.001, 6.585], [0.198, 0.037, 0.361], [0.307, 4.746, 8.834], [2.377, 4.486, 4.116], [1.416, 1.862, 9.061], [9.963, 3.821, 3.922], [6.137, 9.366, 8.029], [1.541, 8.275, 1.173]], "N": [[7.464, 9.633, 9.269], [6.264, 4.6, 2.181], [2.589, 9.519, 7.529], [0.36, 2.919, 5.284], [3.905, 5.494, 3.889], [6.629, 9.434, 1.845], [2.668, 4.32, 6.071], [0.008, 0.576, 6.413], [4.547, 0.42, 3.847], [8.215, 4.292, 4.393], [7.255, 1.671, 2.97], [6.253, 1.686, 0.418], [5.374, 7.219, 2.798], [4.091, 8.117, 5.488], [3.097, 2.822, 3.532], [3.698, 1.067, 1.464], [0.577, 3.038, 7.956], [2.004, 3.733, 1.32], [5.39, 2.891, 5.243], [7.242, 4.216, 10.101], [9.837, 2.764, 2.416], [7.919, 1.707, 5.909], [5.344, 0.208, 6.828], [0.723, 5.234, 3.687]], "O": [[8.426, 2.02, 8.747], [3.181, 1.771, 8.804], [10.289, 8.668, 0.168], [2.837, 8.426, 2.69], [3.977, 5.833, 1.085], [8.905, 6.6, 6.002], [6.801, 8.123, 6.864], [10.087, 4.158, 0.043], [6.601, 9.041, 4.519], [9.167, 9.008, 5.161], [6.295, 5.82, 5.672], [1.39, 10.024, 1.555], [7.803, 7.197, 3.575], [4.466, 3.33, 0.692], [9.617, 6.105, 9.179], [6.015, 2.753, 8.088], [0.403, 5.268, 6.997], [9.122, 5.719, 1.916], [8.196, 4.149, 7.43], [0.753, 1.825, 0.275], [4.57, 5.538, 7.247], [2.213, 7.002, 7.257], [1.235, 6.447, 1.197], [4.784, 8.031, 8.287], [0.642, 0.257, 9.042], [2.65, 8.248, 10.127], [10.146, 8.256, 7.813], [7.869, 7.174, 0.027], [2.102, 5.111, 9.159], [3.014, 1.482, 5.885], [1.163, 8.175, 5.472], [0.158, 7.889, 2.851], [4.507, 10.153, 9.368], [1.621, 10.409, 4.105], [8.957, 0.664, 0.921], [9.516, 0.324, 3.538]], "Si": [[6.165, 3.462, 0.822], [7.4, 3.38, 8.641], [6.602, 8.262, 3.04], [0.208, 6.296, 2.513], [2.612, 8.256, 6.32], [8.83, 1.382, 2.449], [1.105, 3.824, 6.485], [4.906, 5.655, 2.392], [4.082, 1.919, 4.575], [0.425, 3.164, 1.129], [3.273, 2.703, 1.823], [3.519, 8.873, 8.982]]}}, "structure_relaxed_by_dft": {"cubic_cell_side_angstrom": 10.406, "positions_angstrom": {"Al": [[3.633, 0.702, 7.42], [5.118, 9.712, 5.195], [8.605, 5.45, 0.133], [2.882, 5.421, 7.59], [7.69, 5.453, 3.042], [5.364, 7.042, 6.766], [9.322, 7.843, 9.377], [4.684, 4.69, 5.562], [9.459, 2.142, 7.07], [1.264, 1.291, 5.249], [7.08, 8.671, 0.309], [5.805, 0.708, 2.211], [7.723, 0.899, 9.994], [2.818, 10.258, 2.684], [7.155, 2.738, 4.401], [2.468, 5.298, 0.506], [0.617, 9.753, 7.592], [8.923, 0.327, 5.262], [4.44, 1.384, 10.206], [6.215, 1.816, 6.617], [3.825, 7.398, 3.737], [7.845, 7.893, 5.359], [0.252, 9.161, 4.054], [7.927, 5.143, 5.985], [0.137, 6.996, 6.586], [0.197, 0.036, 0.365], [0.309, 4.74, 8.832], [2.373, 4.487, 4.113], [1.413, 1.858, 9.066], [9.954, 3.822, 3.923], [6.136, 9.359, 8.026], [1.534, 8.272, 1.177]], "N": [[7.474, 9.636, 9.249], [6.266, 4.599, 2.168], [2.588, 9.511, 7.531], [0.347, 2.917, 5.293], [3.903, 5.487, 3.883], [6.608, 9.432, 1.828], [2.671, 4.324, 6.065], [0.001, 0.576, 6.416], [4.539, 0.418, 3.848], [8.206, 4.286, 4.386], [7.235, 1.678, 2.952], [6.25, 1.7, 0.402], [5.387, 7.205, 2.814], [4.093, 8.108, 5.487], [3.079, 2.815, 3.535], [3.712, 1.066, 1.479], [0.584, 3.036, 7.956], [1.999, 3.733, 1.322], [5.383, 2.885, 5.237], [7.233, 4.227, 10.082], [9.829, 2.758, 2.42], [7.912, 1.705, 5.9], [5.34, 0.205, 6.823], [0.723, 5.23, 3.688]], "O": [[8.422, 2.023, 8.739], [3.179, 1.771, 8.815], [10.297, 8.657, 0.172], [2.841, 8.413, 2.688], [3.983, 5.835, 1.078], [8.9, 6.596, 6.0], [6.797, 8.121, 6.851], [10.071, 4.151, 0.041], [6.603, 9.046, 4.509], [9.172, 9.0, 5.165], [6.287, 5.811, 5.668], [1.393, 10.024, 1.559], [7.809, 7.198, 3.572], [4.456, 3.334, 0.702], [9.621, 6.099, 9.178], [6.012, 2.765, 8.067], [0.414, 5.27, 6.998], [9.121, 5.713, 1.911], [8.207, 4.145, 7.414], [0.758, 1.821, 0.285], [4.574, 5.536, 7.255], [2.215, 6.994, 7.259], [1.239, 6.439, 1.198], [4.789, 8.028, 8.285], [0.647, 0.251, 9.044], [2.663, 8.238, 10.138], [10.143, 8.248, 7.816], [7.873, 7.175, 0.022], [2.102, 5.11, 9.164], [3.003, 1.475, 5.889], [1.163, 8.169, 5.472], [0.163, 7.888, 2.842], [4.505, 10.152, 9.359], [1.617, 10.4, 4.107], [8.951, 0.662, 0.916], [9.501, 0.321, 3.538]], "Si": [[6.159, 3.467, 0.808], [7.4, 3.385, 8.628], [6.607, 8.265, 3.029], [0.208, 6.291, 2.51], [2.612, 8.248, 6.319], [8.815, 1.378, 2.446], [1.108, 3.823, 6.483], [4.909, 5.652, 2.387], [4.071, 1.913, 4.575], [0.417, 3.163, 1.131], [3.266, 2.7, 1.824], [3.52, 8.866, 8.982]]}}, "run_times": ["melt and quench on the learned potential PET-MAD-S 1.6, 6 runs (97 to 104 atoms): 3,228 to 9,277 s each on 4 vCPUs (AMD EPYC, Intel Xeon).", "r²SCAN+rVV10 relaxation in VASP, 6 runs (97 to 104 atoms): 184 to 327 s each on 16 vCPUs (AMD EPYC, Intel Xeon).", "r²SCAN response to a field in VASP, 4 runs (97 to 104 atoms): 368 to 654 s each on 16 vCPUs (AMD EPYC, Intel Xeon).", "r²SCAN+rVV10 force constants in VASP, 4 runs (97 to 104 atoms): 437 to 658 s each on 16 vCPUs (AMD EPYC, Intel Xeon).", "r²SCAN+rVV10 elastic constants in VASP, 6 runs (97 to 104 atoms): 466 to 852 s each on 16 vCPUs (AMD EPYC, Intel Xeon).", "HSE06 levels in VASP, 4 runs (97 to 104 atoms): 67 to 130 s each on 16 vCPUs (AMD EPYC, Intel Xeon).", "r²SCAN optical spectrum in VASP, 4 runs (97 to 104 atoms): 344 to 701 s each on 16 vCPUs (AMD EPYC)."]}